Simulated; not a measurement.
{"formula": "Tl2BaCeF8", "space_group": "Pmmm", "property": "band gap", "method": {"name": "HSE06, without phonons or spin–orbit coupling, but for the values that name the coupling", "program": "dft", "known_error": "In our three tests on gaps that end in an empty f level, HSE06 without spin–orbit coupling lay 0 to 1.1 eV above the measured optical gap."}, "notes": ["The change that spin–orbit coupling makes to the gap is from HSE06 made self-consistent with it.", "In our tests on five halides of Tl or Pb, HSE06's gap with the coupling was 0.4 to 1.0 eV narrower than the measured one.", "Coordinates of k are in the reciprocal axes of the conventional cell."], "structure": {"cell": {"a": 4.08, "b": 6.609, "c": 8.391}, "sites": [["Tl", "2q", 0, 0, 0.2472], ["Ba", "1f", 0.5, 0.5, 0], ["Ce", "1h", 0.5, 0.5, 0.5], ["F", "2m", 0, 0.2543, 0], ["F", "2n", 0, 0.3155, 0.5], ["F", "4v", 0.5, 0.2998, 0.2886]], "relaxed_in": "r²SCAN", "starting_structure": "a calculated one from the Alexandria database"}, "values": {"band_gap_eV": 2.12, "gap_type": "direct", "valence_top_at": "zone-boundary point k = (0.5, 0.5, 0)", "conduction_bottom_at": "zone-boundary point k = (0.5, 0.5, 0)", "least_direct_gap_eV": 2.12, "band_gap_with_spin_orbit_eV": 2.02, "least_direct_gap_with_spin_orbit_eV": 2.02}, "ground_state": {"method": "r²SCAN", "program": "dft", "energy_above_hull_meV_per_atom": 25, "band_gap_eV": 1.11, "band_gap_with_spin_orbit_eV": 1.03, "magnetic_order": "none"}, "notes_on_the_results": {"notes": ["The conduction bands are as low at the zone-boundary point k = (0.5, 0.5, 0.5), to within 0.01 eV."]}, "run_times": {"this_property": ["HSE06 single point with band energies, 2 runs (12 atoms): 21 s (16 k-points, bands at 2 k-points) and 61 s (72 k-points, bands at 4 k-points) on 16 vCPUs (AMD EPYC).", "HSE06+SOC single point with band energies (12 atoms, 16 k-points, bands at 2 k-points): 2.9 min on 16 vCPUs (Intel Xeon).", "Together these used 68 vCPU-minutes."]}}